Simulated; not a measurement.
{"formula": "RbPSe6", "space_group": "Pca2_1", "property": "relaxed structure and ground state", "method": {"name": "optB86b-vdW", "program": "VASP 6.6.1", "in_general": "The crystal is relaxed with density functional theory in VASP, a plane-wave PAW code, using optB86b-vdW, a nonlocal van der Waals functional, with spin. DFT starts from a learned potential's guess (PET-MAD or PET-OMat) where that lies near the starting structure, and from the starting structure too where the guess goes far. A few collinear magnetic orders are tried wherever a moment survives, and the relaxation keeps the starting symmetry unless such an order lowers it. All this is at 0 K, for perfectly ordered crystals, without zero-point energy, spin–orbit coupling or a Hubbard U. VASP gives the energies, forces and stresses, and our own optimiser moves the atoms and the cell, with the stress corrected for the finite cutoff."}, "values": {"volume_Å3_per_atom": 28.32, "density_g_per_cm3": 4.33, "formation_energy_eV_per_atom": -0.341, "band_gap_eV": 1.62, "least_direct_gap_eV": 1.67, "magnetic_order": "none"}, "structure": {"cell": {"a": 11.865, "b": 6.792, "c": 11.246}, "sites": [["Rb", "4a", 0.1306, 0.1822, 0], ["P", "4a", 0.17, 0.7698, 0.3082], ["Se", "4a", 0.0885, 0.6691, 0.1292], ["Se", "4a", 0.1018, 0.2654, 0.6881], ["Se", "4a", 0.1266, 0.0814, 0.3389], ["Se", "4a", 0.1285, 0.9347, 0.6045], ["Se", "4a", 0.1367, 0.5591, 0.4527], ["Se", "4a", 0.1398, 0.739, 0.7846]], "relaxed_in": "optB86b-vdW", "starting_structure": "a measured one from the Crystallography Open Database", "before_relaxation": {"space_group": "Pca2_1", "cell": {"a": 11.776, "b": 6.858, "c": 11.46}, "sites": [["Rb", "4a", 0.1322, 0.19, 0], ["P", "4a", 0.166, 0.7753, 0.3067], ["Se", "4a", 0.0851, 0.679, 0.1334], ["Se", "4a", 0.103, 0.256, 0.6888], ["Se", "4a", 0.126, 0.0779, 0.3351], ["Se", "4a", 0.1291, 0.9362, 0.6114], ["Se", "4a", 0.1344, 0.5654, 0.4426], ["Se", "4a", 0.1461, 0.7378, 0.7781]]}}, "measured": ["Measured at an unlisted temperature: a = 11.776 Å, b = 6.858 Å and c = 11.460 Å (Chung et al., Inorganic Chemistry, 2004; COD 4310931). The relaxed volume is 2.1% smaller. In the measured cell, the relaxed fractional coordinates put every atom within 0.12 Å of its measured place. One Se atom's nearest Se in the measured crystal lies at 2.35 Å, and in the relaxed one those two lie 2.43 Å apart. Either the calculation or the measurement may be at fault, since published coordinates are often much less sure than the cell."], "notes_on_the_results": {"notes": ["Relaxed RbPSe₆: space group Pca2_1, 32 atoms in the primitive cell, 28.32 Å³ per atom, 4.33 g/cm³", "Neighbours: Rb has 12 Se at 3.38 to 3.97 Å [3 more Se at 4.49 to 4.62 Å]. P has 4 Se (2 at 2.20, 1 at 2.28 and 1 at 2.34 Å). Se1 has 1 P at 2.34 Å, 1 Se at 2.39 Å (P–Se–Se 96°) and 2 Rb at 3.65 and 3.81 Å. Se2 and Se4 have 2 Se at 2.39 to 2.46 Å (101° apart) and 2 Rb at 3.38 to 3.86 Å. Se3 has 1 P at 2.20 Å and 3 Rb (1 at 3.47, 1 at 3.87 and 1 at 3.97 Å). Se5 has 1 P at 2.20 Å and 2 Rb at 3.66 and 3.80 Å. Se6 has 1 P at 2.28 Å, 1 Se at 2.43 Å (P–Se–Se 96°) and 1 Rb at 3.87 Å. The shortest Rb–P distance is 4.18 Å.", "Formation energy: −0.341 eV per atom, from bcc Rb (space group Im-3m), black P (space group Cmce; measured enthalpies usually start from red P or else from white P, which lies higher) and trigonal Se (space group P3_121).", "Magnetism: no moments survive from a start with parallel spins.", "Band gap (optB86b-vdW): 1.62 eV, indirect, from a point near k = (0.5, 0.08, 0.47) to a point near k = (0.29, 0.2, 0). The least direct gap is 1.67 eV, at a point near k = (0.34, 0.13, 0.05). Here k is in the reciprocal axes of the conventional cell."]}, "run_times": {"this_calculation": ["The learned potential PET-MAD, first guess at the structure, which DFT may not use (32 atoms): 13 s on 4 vCPUs (AMD EPYC).", "VASP, optB86b-vdW single point, 2 runs (32 atoms): 2.1 min (8 k-points, spin-polarised, light settings) and 2.4 min (24 k-points) on 32 vCPUs (AMD EPYC).", "The learned potential PET-OMat, finite-difference Hessian to precondition DFT's relaxation (32 atoms): 12 s on 4 vCPUs (AMD EPYC).", "VASP, optB86b-vdW relaxation (32 atoms, 8 k-points, 7 steps): 14 min on 32 vCPUs (AMD EPYC).", "VASP, optB86b-vdW single point with band energies (32 atoms, 12 k-points, bands at 134 k-points): 16 min on 32 vCPUs (AMD EPYC).", "Together these used 18 vCPU-hours."]}}